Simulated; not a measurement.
{"material": "amorphous SiO₂/largely crystalline HfO₂ with an oxide layer of 50% Ac and 50% Ce, at 3.6×10¹⁴ cations/cm²", "family": "thinner and thicker dipole layers between amorphous silica and largely crystalline hafnia", "design": {"dopant": "Ce", "codopant": "Ac", "share": 50, "cations": 4}, "added_cations_1e14_per_cm2": {"Ac": 1.81, "Ce": 1.81}, "method": "Learned potentials made this structure. NEP89 quenched the two films, and PET-MAD relaxed them, and then, with every mass set to 25 u, melted the middle of the stack at 5000 K, held it at 3200 K for 4.5 ps, cooled it to 1400 K in 9 ps and then to 100 K, and relaxed it. r²SCAN at 500 eV (PAW, Γ point, dipole correction) then relaxed it for up to 12 steps, towards 0.12 eV/Å. Atoms tagged 0 stayed where the potentials put them, and those tagged 2 moved as one body. The undoped stacks' and crystalline oxides' values were calculated beforehand in the DFT code, with the same PAW files. A threshold shift is the vacuum step of a blank, which is the same stack with a layer of HfO₂, less this stack's. The blank's layer has as many cations as this one. What HSE06 adds to the blank is taken from a blank with eight. No cell was tested for whether bonds still join the silica to the hafnia.", "check_against_measurements": "At this dose the method failed its check. With La, Al and Y, mean shifts from the blank were 0.165 V off, where predicting no shift gives 0.166, though the three came out in the measured order. From the stack with no layer, which wasn't the check's zero, they were 0.05 V off. The measured values were interpolated or scaled from other doses, and the other elements and quantities are unchecked at this one. No measured shift was compared for Ac. No measured shift was compared for Ce.", "limits": "There is no silicon channel, gate metal or fixed charge, and the layer was put at the interface by hand. The potentials have no explicit long-range electrostatics. PET-MAD's energies favour large dipoles more than r²SCAN's do, so it probably exaggerates differences between layers. The slab's free faces can set its gap. The melt's height is fixed by an assumed volume for each oxide, which the added thickness mostly repeats.", "note": "This is one small glass. Its step scatters from glass to glass by 0.6 to 1.2 V, depending on the layer, so only the mean of many is a prediction. A state's shares are as the DFT code divides it among the atoms, and another division would give other shares.", "zero_of_the_shifts": "The blank only adds HfO₂ to HfO₂, which should shift nothing, yet its vacuum step lies 0.21 ± 0.05 V from that of the stack with no layer, for an unknown cause. So the zero of these shifts is unsure by about that much, and those from the blank were mostly more negative than the measured ones.", "threshold_shift_of_all_cells_V": {"mean": -0.385, "standard_error": 0.079, "cells": 124, "mean_from_the_stack_with_no_layer": -0.179}, "r2SCAN": {"vacuum_step_hafnia_less_silica_eV": -1.267, "slab_gap_eV": 1.47, "highest_filled_state_shares": {"O": 0.94, "Si": 0.0, "Hf": 0.04, "Ac": 0.01, "Ce": 0.01}, "lowest_empty_state_shares": {"O": 0.03, "Si": 0.0, "Hf": 0.0, "Ac": 0.0, "Ce": 0.96}, "threshold_shift_V": -0.107, "largest_force_left_eV_per_angstrom": 0.079, "dopants": {"Ac": {"effective_coordination_number": 5.84, "oxygen_bond_angstrom": 2.564, "share_of_its_oxygens_on_Si": 0.77, "share_of_its_oxygens_on_Hf": 0.38}, "Ce": {"effective_coordination_number": 4.02, "oxygen_bond_angstrom": 2.166, "share_of_its_oxygens_on_Si": 0.6, "share_of_its_oxygens_on_Hf": 0.6}}, "Si_O_Si_bridges": 42, "oxygens_on_one_Si": 12, "O_O_bonds": 0}, "structure_from_the_learned_potentials": {"cell_angstrom": [10.5, 10.5, 28.0], "elements": "O O O O Si O Si O O O O O Si O O Si Si Si O Si Si O O O Si O Si O O Si O O O Si O O O O O Si Si O O Si O O O O O Si Si O O O O O O Si Si O Si O O O Si Si O O Si O O Si O Hf Hf O O O O O O O O O O O O Hf O O Hf Hf O O O Hf Hf O O Hf O Hf Hf O Hf Hf Hf Hf O O Hf O Hf O O O O O O O O O O Hf O O O O Hf Hf Hf Hf O O O O Hf O Hf O O Hf O O O O Ac Ac O O O O O Ce Ce", "tags": "01001111001000010100011011110001001000001110110010001011111100011010110121211222221112211222122211121112112111222212111121112122211212222221211111111111111", "positions_angstrom": [[7.958, 3.794, 7.669], [6.071, 8.406, 10.041], [5.118, 6.359, 5.369], [9.864, 5.05, 6.118], [2.931, 9.688, 9.627], [0.81, 2.847, 9.797], [3.387, 4.543, 10.778], [8.583, 0.846, 12.853], [9.252, 0.925, 7.82], [0.346, 1.408, 5.687], [6.796, 4.173, 12.166], [6.62, 9.999, 7.683], [1.799, 3.466, 8.631], [5.679, 4.941, 7.457], [5.818, 0.955, 5.51], [0.862, 6.223, 11.729], [1.825, 1.175, 6.365], [7.116, 7.925, 11.173], [1.164, 7.209, 6.576], [4.845, 2.131, 6.06], [5.746, 4.946, 5.825], [6.374, 3.477, 9.739], [4.22, 5.882, 10.897], [1.703, 10.051, 6.37], [1.037, 1.396, 10.527], [3.234, 9.129, 11.111], [8.842, 1.262, 14.427], [10.334, 0.885, 14.968], [5.318, 7.782, 7.698], [0.31, 5.913, 7.15], [3.46, 8.271, 6.024], [7.424, 9.335, 11.921], [8.858, 8.914, 8.849], [5.643, 9.071, 8.632], [6.515, 6.911, 12.312], [2.117, 8.838, 8.449], [7.311, 4.863, 5.36], [4.976, 3.59, 5.308], [1.847, 2.175, 7.653], [2.095, 8.552, 6.85], [9.505, 7.46, 9.481], [0.573, 7.573, 15.162], [7.934, 0.62, 10.126], [9.296, 1.217, 6.19], [1.876, 4.839, 11.4], [3.197, 3.914, 9.291], [4.357, 10.012, 8.95], [9.771, 6.56, 8.175], [6.236, 1.553, 11.726], [6.4, 3.652, 8.141], [5.002, 7.804, 6.098], [8.697, 2.614, 5.614], [0.306, 7.109, 10.427], [8.28, 0.032, 5.641], [10.42, 0.282, 10.094], [4.33, 3.29, 11.473], [10.264, 5.586, 12.692], [9.114, 0.033, 9.159], [7.539, 0.455, 11.693], [1.875, 7.182, 12.504], [6.719, 10.214, 6.045], [3.318, 1.574, 5.787], [5.481, 2.404, 7.57], [1.31, 1.633, 12.09], [6.418, 9.884, 15.145], [8.514, 4.124, 6.172], [2.398, 0.703, 9.931], [6.064, 8.851, 5.421], [5.972, 3.144, 11.252], [7.677, 5.491, 14.296], [1.253, 4.799, 7.882], [6.541, 5.445, 13.15], [6.107, 2.528, 20.868], [8.677, 9.584, 18.545], [7.572, 2.526, 22.261], [1.616, 2.657, 16.956], [9.776, 4.312, 18.976], [0.854, 6.028, 20.871], [0.854, 9.533, 20.868], [0.857, 2.532, 20.878], [8.83, 9.542, 20.67], [3.618, 7.782, 22.627], [7.5, 0.793, 18.289], [7.262, 8.163, 18.519], [4.142, 5.686, 16.612], [6.424, 4.274, 22.69], [3.581, 9.543, 20.671], [2.445, 6.968, 15.733], [5.046, 5.35, 13.743], [3.616, 4.28, 22.638], [4.994, 7.777, 21.161], [7.577, 6.025, 22.26], [8.822, 2.881, 14.362], [1.179, 7.781, 22.68], [8.832, 2.529, 20.678], [4.988, 0.779, 21.16], [8.055, 4.064, 15.828], [3.291, 2.632, 14.176], [2.202, 4.156, 18.899], [10.238, 0.781, 21.163], [4.267, 2.691, 16.879], [4.225, 4.107, 15.229], [3.952, 9.534, 18.162], [6.43, 7.776, 22.686], [8.235, 6.53, 18.753], [6.02, 1.722, 17.034], [7.577, 9.53, 22.257], [3.162, 2.395, 18.504], [10.064, 0.844, 18.981], [4.813, 0.984, 18.82], [2.326, 6.028, 22.257], [6.104, 9.528, 20.871], [2.325, 2.53, 22.265], [8.864, 4.28, 22.634], [4.766, 4.296, 19.097], [1.173, 0.778, 22.689], [7.509, 0.732, 15.33], [8.171, 5.9, 16.902], [1.679, 6.138, 17.501], [7.21, 3.345, 17.665], [8.864, 0.778, 22.635], [9.769, 7.728, 19.018], [2.315, 0.478, 18.066], [0.668, 4.376, 17.476], [6.421, 0.779, 22.686], [5.501, 10.203, 16.538], [3.615, 0.781, 22.634], [1.176, 4.282, 22.692], [10.242, 7.781, 21.158], [8.657, 2.438, 18.668], [3.561, 5.784, 18.547], [10.24, 4.278, 21.166], [10.128, 4.85, 15.732], [8.831, 6.031, 20.674], [8.869, 7.782, 22.627], [3.584, 6.026, 20.674], [2.326, 9.533, 22.255], [3.582, 2.533, 20.679], [4.989, 4.275, 21.165], [2.411, 5.082, 14.818], [6.105, 6.024, 20.875], [0.464, 0.847, 17.002], [4.458, 7.732, 19.003], [7.398, 8.601, 15.134], [9.832, 9.662, 16.981], [5.471, 10.177, 13.874], [3.714, 0.901, 12.765], [0.806, 3.617, 13.767], [2.935, 8.571, 16.882], [3.667, 7.904, 14.383], [6.193, 3.241, 15.383], [8.284, 7.067, 10.481], [9.627, 2.53, 16.955], [3.959, 7.417, 12.489], [9.158, 7.175, 15.16]]}, "structure_after_r2SCAN": {"cell_angstrom": [10.5, 10.5, 28.0], "elements": "O O O O Si O Si O O O O O Si O O Si Si Si O Si Si O O O Si O Si O O Si O O O Si O O O O O Si Si O O Si O O O O O Si Si O O O O O O Si Si O Si O O O Si Si O O Si O O Si O Hf Hf O O O O O O O O O O O O Hf O O Hf Hf O O O Hf Hf O O Hf O Hf Hf O Hf Hf Hf Hf O O Hf O Hf O O O O O O O O O O Hf O O O O Hf Hf Hf Hf O O O O Hf O Hf O O Hf O O O O Ac Ac O O O O O Ce Ce", "tags": "01001111001000010100011011110001001000001110110010001011111100011010110121211222221112211222122211121112112111222212111121112122211212222221211111111111111", "positions_angstrom": [[7.958, 3.794, 7.669], [6.05, 8.429, 10.038], [5.118, 6.359, 5.369], [9.864, 5.05, 6.118], [2.907, 9.729, 9.604], [0.767, 2.865, 9.756], [3.354, 4.647, 10.73], [8.463, 0.971, 12.751], [9.252, 0.925, 7.82], [0.346, 1.408, 5.687], [6.667, 4.227, 12.161], [6.62, 9.999, 7.683], [1.799, 3.466, 8.631], [5.679, 4.941, 7.457], [5.818, 0.955, 5.51], [0.824, 6.276, 11.678], [1.825, 1.175, 6.365], [7.103, 7.955, 11.151], [1.164, 7.209, 6.576], [4.845, 2.131, 6.06], [5.746, 4.946, 5.825], [6.358, 3.517, 9.733], [4.18, 5.99, 10.84], [1.703, 10.051, 6.37], [0.96, 1.414, 10.488], [3.152, 9.189, 11.095], [8.527, 1.43, 14.325], [10.006, 1.114, 14.939], [5.318, 7.782, 7.698], [0.31, 5.913, 7.15], [3.46, 8.271, 6.024], [7.412, 9.367, 11.9], [8.858, 8.914, 8.849], [5.643, 9.071, 8.632], [6.422, 6.973, 12.259], [2.117, 8.838, 8.449], [7.311, 4.863, 5.36], [4.976, 3.59, 5.308], [1.847, 2.175, 7.653], [2.095, 8.552, 6.85], [9.499, 7.477, 9.472], [0.193, 7.832, 14.942], [7.847, 0.617, 10.056], [9.296, 1.217, 6.19], [1.837, 4.925, 11.31], [3.196, 3.938, 9.267], [4.357, 10.012, 8.95], [9.771, 6.56, 8.175], [6.136, 1.588, 11.646], [6.4, 3.652, 8.141], [5.002, 7.804, 6.098], [8.697, 2.614, 5.614], [0.32, 7.213, 10.392], [8.28, 0.032, 5.641], [10.358, 0.286, 10.088], [4.259, 3.375, 11.443], [10.156, 5.609, 12.517], [9.068, 0.03, 9.145], [7.433, 0.491, 11.619], [1.799, 7.221, 12.531], [6.719, 10.214, 6.045], [3.318, 1.574, 5.787], [5.481, 2.404, 7.57], [1.161, 1.667, 12.052], [6.089, 10.049, 15.032], [8.514, 4.124, 6.172], [2.348, 0.741, 9.906], [6.064, 8.851, 5.421], [5.888, 3.183, 11.224], [7.415, 5.638, 14.255], [1.253, 4.799, 7.882], [6.335, 5.522, 13.075], [5.484, 2.803, 20.751], [8.108, 9.826, 18.414], [6.948, 2.8, 22.143], [1.091, 2.924, 16.897], [9.239, 4.574, 18.875], [0.231, 6.303, 20.754], [0.231, 9.808, 20.75], [0.234, 2.806, 20.76], [8.206, 9.816, 20.553], [2.995, 8.057, 22.51], [6.973, 1.051, 18.163], [6.685, 8.416, 18.339], [3.719, 5.939, 16.521], [5.801, 4.548, 22.573], [2.958, 9.817, 20.554], [2.06, 7.195, 15.506], [4.825, 5.47, 13.636], [2.993, 4.555, 22.52], [4.371, 8.051, 21.044], [6.953, 6.3, 22.142], [8.45, 3.043, 14.262], [0.556, 8.056, 22.562], [8.209, 2.804, 20.561], [4.365, 1.053, 21.043], [7.696, 4.201, 15.755], [2.997, 2.841, 14.08], [1.662, 4.468, 18.798], [9.615, 1.056, 21.045], [3.774, 2.984, 16.768], [3.851, 4.335, 15.122], [3.414, 9.799, 18.006], [5.806, 8.051, 22.569], [7.627, 6.772, 18.635], [5.505, 1.977, 16.936], [6.953, 9.805, 22.139], [2.654, 2.723, 18.387], [9.511, 1.103, 18.879], [4.266, 1.248, 18.693], [1.703, 6.303, 22.139], [5.48, 9.802, 20.754], [1.702, 2.804, 22.148], [8.241, 4.555, 22.517], [4.171, 4.532, 18.978], [0.549, 1.053, 22.572], [7.202, 0.848, 15.141], [7.751, 6.096, 16.821], [1.222, 6.413, 17.301], [6.685, 3.619, 17.603], [8.24, 1.052, 22.518], [9.163, 7.97, 18.894], [1.805, 0.728, 17.951], [0.169, 4.664, 17.396], [5.798, 1.053, 22.568], [5.083, 10.491, 16.33], [2.991, 1.056, 22.516], [0.552, 4.557, 22.574], [9.618, 8.056, 21.041], [8.125, 2.704, 18.559], [3.026, 6.083, 18.398], [9.617, 4.553, 21.048], [9.726, 5.114, 15.621], [8.208, 6.306, 20.557], [8.245, 8.057, 22.51], [2.96, 6.301, 20.557], [1.702, 9.808, 22.138], [2.958, 2.808, 20.562], [4.365, 4.55, 21.048], [2.065, 5.277, 14.702], [5.482, 6.299, 20.758], [-0.013, 1.07, 16.959], [3.871, 8.013, 18.89], [7.02, 8.728, 15.17], [9.335, 9.892, 16.908], [5.251, 10.186, 13.668], [3.524, 1.064, 12.668], [0.516, 3.673, 13.708], [2.46, 8.856, 16.68], [3.529, 7.99, 14.379], [5.822, 3.346, 15.302], [8.273, 7.089, 10.476], [9.091, 2.807, 16.839], [3.886, 7.556, 12.47], [8.79, 7.368, 15.17]]}, "run_times": ["melt and quench of 2 cells with the learned potential PET-MAD, 64 runs (155 atoms): 1,849 to 4,348 s each on 4 vCPUs (AMD EPYC, Intel Xeon).", "r²SCAN relaxation, 128 runs (155 atoms): 403 to 8,822 s each on 16 vCPUs (AMD EPYC, Intel Xeon).", "HSE06 single point, 4 runs (155 atoms): 722 to 1,228 s each on 16 vCPUs (AMD EPYC, Intel Xeon)."]}